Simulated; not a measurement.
{"material": "Pnma MoGe₂(101) on Pm-3m YZn(100)", "family": "joints between two conductors", "design": {"substrate": "YZn", "film": "MoGe2", "fit": 1}, "method": "One abrupt interface between two stoichiometric slabs in vacuum, at 0 K, with the film strained to the substrate. Indices are on the axes of each space group's standard setting. Each crystal was relaxed beforehand in r²SCAN+rVV10 in VASP. The learned potential PET-MAD ranked its faces and endings, and with D3 chose the arrangement, and but for magnetic metals and some other magnets set the film's thinning and inner displacements and each slab's far face, which DFT holds as they are. r²SCAN+rVV10 in our DFT code (PAW, 480 eV, dipole correction) relaxed up to 6 Å on each side of the interface, and the same atoms of each slab alone, for up to three pairs of endings. The values are those of the pair with the highest work of separation less the cost of its two cuts, which is the potential's less what the bare slabs gain in DFT.", "check_against_measurements": {"summary": "The works were compared with published values for 30 pairs. The 6 pairs of solid elements, whose values rest on estimated surface energies, were 0.27 J/m² off (root mean square), but the 24 of a metal on a carbide, nitride or boride, mostly measured as liquid drops and then raised by 28% (the median by which the solid metals' calculated surface energies exceed their liquids' measured surface tensions), were 1.3 J/m² too high on average, and their differences hardly beat predicting none (1.15 against 1.26 J/m²). The work functions of 41 faces, nearly all of elements, were 0.31 eV off, and 0.11 eV too low on average. Works between other compounds, and the distance, are unchecked. About a fifth of the library was added after this comparison: most of its magnets, ordered alloys and semimetals, every crystal of over 24 atoms, and those with Pr, Nd or a noble gas.", "properties": {"work of separation": {"bar": "missed, with an error in a change of 1.18 J/m², against a bar of 0.45 and 1.44 for predicting no change", "least_change_taken_as_resolved": "1.45 J/m²"}, "contact potential": {"bar": "missed, with an error in a change of 0.41 eV, against a bar of 0.30 and 0.82 for predicting no change", "least_change_taken_as_resolved": "0.45 eV"}}}, "warnings": ["Nothing tests how far the two crystals would react in time, or whether this interface could be grown. Other faces, endings or oxygen contents can give very different values."], "caution": "Some of these results are doubtful; see the notes after them.", "substrate": {"formula": "YZn", "space_group": "Pm-3m", "lattice_lengths_A": [3.553, 3.553, 3.553], "face": "(100)", "cells_in_the_ending": 1, "outer_planes_before_relaxing": "Y, Zn at 1.8 Å", "on_the_relaxed_bare_face": "each element's outermost atom lies at a depth of 0.0 Å for Y and 1.6 Å for Zn", "bare_work_function_eV": 3.18}, "film": {"formula": "MoGe2", "space_group": "Pnma", "lattice_lengths_A": [6.334, 3.451, 8.56], "face": "(101)", "cells_in_the_ending": 1, "outer_planes_before_relaxing": "MoGe, Ge at 0.6 Å, Ge at 1.3 Å, MoGe at 1.8 Å", "on_the_relaxed_bare_face": "each element's outermost atom lies at a depth of 0.0 Å for Mo and 0.1 Å for Ge", "note": "The lattice lengths are the unstrained crystal's, and the bare levels the strained film's.", "bare_work_function_eV": 4.64}, "fit": "1 cell of MoGe₂(101) on 3 of YZn(100), with [010] along [010], in 37.9 Å² and 60 atoms; the film is strained by +2.9% and +0.1% in the plane and −0.8% along its normal", "values": {"work_of_separation_J_per_m2": 3.11, "shortest_distance_across_A": 2.86, "contact_potential_eV": 1.46}, "standard_errors": {"work_of_separation_J_per_m2": 0.04, "contact_potential_eV": 0.04, "shortest_distance_across_A": 0.01}, "definitions": {"work_of_separation_J_per_m2": "The energy to part the interface into two relaxed slabs, with the film still strained.", "shortest_distance_across_A": "The shortest distance between an atom of the substrate and one of the film.", "contact_potential_eV": "The film's work function less the substrate's, on the bare faces that join.", "standard_errors": "Rough allowances for tied endings, a field in a slab, charge in r²SCAN's bands or a semimetal's gap on the k-mesh. They aren't statistical, and leave out the method's own error."}, "search": ["the learned potential PET-MAD, with D3's dispersion, relaxed 48 placings of 6 pairs of endings, and has a work of separation of 3.24 J/m² for this one", "YZn ends, before relaxing and in one cell of its face, in Y, Zn at 1.8 Å", "MoGe₂ ends, before relaxing and in one cell of its face, in MoGe, Ge at 0.6 Å, Ge at 1.3 Å, MoGe at 1.8 Å"], "other_endings": ["in the same DFT with MoGe₂ ending in Ge, MoGe at 0.5 Å, MoGe at 1.3 Å, Ge at 1.8 Å, which ranks 0.09 J/m² behind: contact potential +1.55 eV and work of separation 3.19 J/m², with a bare work function of 4.72 eV for MoGe₂ and Mo–Y nearest across (its joined cell's furthest atom, of Y, moved 0.56 Å; less sure, for a rearranged bare slab)", "in the same DFT with MoGe₂ ending in Ge, MoGe at 0.6 Å, MoGe at 1.4 Å, Ge at 2.0 Å, which ranks 0.18 J/m² behind: contact potential +1.49 eV and work of separation 3.10 J/m², with a bare work function of 4.67 eV for MoGe₂ and Ge–Y nearest across (its joined cell's furthest atom, of Y, moved 1.78 Å; less sure, for a rearranged joined cell and the start of a reaction or of mixing)", "another pair of endings ties with the first, in this ranking or in the potential's alone, so its values could have come first"], "bonding": "shortest distance across 2.86 Å (Ge–Y, the film's atom first); contacts within 1.17 times their covalent radii and 0.7 Å of both atoms' shortest: Ge–Y 21.1 per nm² at 2.86–3.36 Å, Mo–Y 7.9 per nm² at 2.96–3.31 Å", "structure": {"cell_A": [[3.553, 0.0, 0.0], [0.0, 10.659, 0.0], [0.0, 0.0, 43.2]], "symbols": "Zn Y Zn Y Zn Y Zn Y Zn Y Zn Y Zn Y Zn Y Zn Y Zn Y Zn Y Zn Y Ge Mo Ge Ge Ge Mo Mo Ge Ge Ge Mo Ge Ge Mo Ge Ge Ge Mo Mo Ge Ge Ge Mo Ge Ge Mo Ge Ge Ge Mo Mo Ge Ge Ge Mo Ge", "substrate_atoms": 24, "positions_from_the_learned_potential_A": [[1.78, 1.77, 7.48], [3.55, 10.65, 9.08], [1.78, 1.78, 10.87], [0.0, 0.0, 12.64], [1.78, 1.78, 14.41], [0.01, 0.09, 16.06], [1.77, 2.05, 18.08], [3.54, 10.57, 19.28], [1.78, 5.33, 7.48], [3.55, 3.55, 9.08], [1.78, 5.33, 10.87], [0.0, 3.55, 12.64], [1.78, 5.33, 14.41], [3.55, 3.53, 16.19], [1.78, 5.03, 18.06], [3.54, 3.63, 20.14], [1.78, 8.88, 7.48], [3.55, 7.1, 9.08], [1.78, 8.88, 10.87], [0.0, 7.11, 12.64], [1.78, 8.88, 14.41], [3.55, 6.99, 16.36], [1.78, 8.92, 17.54], [1.76, 7.26, 20.09], [1.76, 6.02, 35.72], [3.54, 4.23, 35.65], [3.54, 1.62, 35.23], [1.76, 9.02, 34.72], [1.77, 3.11, 34.15], [3.54, 7.11, 34.09], [1.76, 0.68, 33.31], [3.54, 4.66, 33.15], [3.54, 9.43, 32.9], [1.76, 6.45, 32.21], [1.76, 3.59, 31.54], [3.54, 1.54, 31.53], [1.76, 9.87, 30.87], [3.54, 7.85, 30.78], [3.54, 5.0, 30.2], [1.76, 2.0, 29.54], [1.76, 6.79, 29.16], [3.54, 0.11, 29.06], [1.76, 4.36, 28.27], [3.54, 8.34, 28.17], [3.54, 2.48, 27.79], [1.76, 10.13, 27.13], [1.76, 7.28, 26.54], [3.54, 5.27, 26.43], [1.76, 2.93, 25.84], [3.54, 0.89, 25.79], [3.54, 8.68, 25.15], [1.76, 5.71, 24.35], [1.77, 10.47, 24.19], [3.54, 3.79, 24.06], [1.76, 8.05, 23.3], [3.54, 1.36, 23.18], [3.54, 6.11, 22.4], [1.77, 3.03, 22.29], [1.77, 0.31, 21.64], [3.54, 9.02, 21.66]], "relaxed_positions_A": [[1.78, 1.77, 7.48], [3.55, 10.65, 9.08], [1.78, 1.78, 10.87], [0.0, 0.0, 12.64], [1.78, 1.78, 14.41], [0.0, 0.09, 16.07], [1.77, 2.05, 18.02], [3.55, 10.62, 19.28], [1.78, 5.33, 7.48], [3.55, 3.55, 9.08], [1.78, 5.33, 10.87], [0.0, 3.55, 12.64], [1.78, 5.33, 14.41], [3.55, 3.54, 16.14], [1.77, 5.08, 17.99], [3.55, 3.66, 20.13], [1.78, 8.88, 7.48], [3.55, 7.1, 9.08], [1.78, 8.88, 10.87], [0.0, 7.11, 12.64], [1.78, 8.88, 14.41], [3.55, 6.99, 16.28], [1.77, 8.9, 17.54], [1.77, 7.25, 20.09], [1.77, 5.96, 35.75], [3.55, 4.16, 35.68], [3.55, 1.56, 35.26], [1.77, 8.95, 34.75], [1.77, 3.04, 34.19], [3.54, 7.04, 34.13], [1.77, 0.62, 33.35], [3.55, 4.59, 33.18], [3.54, 9.36, 32.94], [1.77, 6.39, 32.24], [1.77, 3.53, 31.58], [3.54, 1.47, 31.56], [1.77, 9.81, 30.9], [3.54, 7.79, 30.82], [3.54, 4.94, 30.23], [1.77, 1.93, 29.57], [1.77, 6.73, 29.19], [3.54, 0.05, 29.1], [1.77, 4.3, 28.3], [3.54, 8.27, 28.21], [3.54, 2.42, 27.82], [1.77, 10.07, 27.17], [1.77, 7.25, 26.56], [3.54, 5.22, 26.46], [1.77, 2.91, 25.87], [3.54, 0.86, 25.79], [3.54, 8.7, 25.19], [1.77, 5.73, 24.38], [1.77, 10.47, 24.19], [3.54, 3.8, 24.09], [1.77, 8.07, 23.3], [3.54, 1.4, 23.14], [3.54, 6.13, 22.41], [1.77, 3.12, 22.31], [1.77, 0.27, 21.63], [3.54, 8.96, 21.62]], "largest_force_eV_per_A": 0.027}, "notes_on_the_results": {"warnings": ["The joined cell has rearranged, moving an atom of Y in YZn by 1.8 Å, and another search could end elsewhere.", "The crystals have begun to react or mix, and the values include that. These atoms have lost at least half of their shortest bonds to their own crystal, and are bonded to the other: 1 Y of YZn (from Zn to Ge)."]}, "run_times": ["structure search with the learned potential PET-MAD and D3 (60 atoms): 191 s on 16 vCPUs (AMD EPYC).", "r²SCAN+rVV10 relaxation of a slab in our DFT code, 7 runs (24 to 60 atoms): 31 to 165 s each on 16 vCPUs (AMD EPYC, Intel Xeon).", "r²SCAN+rVV10 single point of a slab in our DFT code, 7 runs (24 to 60 atoms): 38 to 195 s each on 16 vCPUs (AMD EPYC, Intel Xeon)."]}